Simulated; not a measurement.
{"formula": "CsAgZnCl4", "space_group": "P2_1/m", "property": "refractive index and optical absorption", "method": {"name": "r²SCAN+rVV10 by independent particles, moved to HSE06's gap, without excitons, local fields, phonons or spin–orbit coupling", "program": "dft", "known_error": "In our tests on 54 crystals with direct gaps over 1.2 eV, it missed the refractive index measured below the gap by 3% on average, while Abbe numbers were about a quarter too high, and absorption near the edge was often only half the measured."}, "notes": ["The onsets rest on HSE06's gap, which is too narrow in such halides, and leave out excitons, which lower a real edge and so take back part of that error. In our tests on five, that gap lay from 1.5 eV under the measured edge of absorption to 0.3 above it.", "The remaining notes are on the crystal's structure and ground state.", "r²SCAN+rVV10 puts Cu's and Ag's filled d levels too high, so such a compound's gap is typically 1 to 2 eV too narrow, and can close."], "structure": {"cell": {"a": 5.999, "b": 7.106, "c": 9.524, "beta": 111.19}, "sites": [["Cs", "2e", 0.1739, 0.25, 0.4072], ["Ag", "2e", 0.3518, 0.25, 0.9863], ["Zn", "2e", 0.6709, 0.25, 0.8047], ["Cl", "2e", 0.7953, 0.25, 0.6099], ["Cl", "2e", 0.9577, 0.25, 0.0324], ["Cl", "4f", 0.418, -0.0001, 0.7827]], "relaxed_in": "r²SCAN+rVV10", "starting_structure": "a calculated one from the Alexandria database"}, "values": {"refractive_index_at_long_wavelengths": 1.76, "electronic_permittivity": 3.09, "refractive_index_at_589_nm": 1.79, "refractive_index_at_589_nm_by_polarisation": {"along b": 1.77, "at 42° from a": 1.78, "at 21° from c": 1.81}, "birefringence_at_long_wavelengths": 0.034, "birefringence_at_589_nm": 0.035, "abbe_number": 42, "onset_of_direct_absorption_at_1_per_μm_eV": 5.14, "onset_above_band_gap_eV": 0.59, "onset_of_direct_absorption_at_10_per_μm_eV": 6.04, "direct_absorption_at_589_nm_per_μm": 0, "efficiency_of_an_ideal_solar_cell_0.5_μm_thick_by_direct_absorption_percent": 0.0}, "ground_state": {"method": "r²SCAN+rVV10", "program": "dft", "energy_above_hull_meV_per_atom": 19, "magnetic_order": "none"}, "notes_on_the_results": {"notes": ["Every transition is moved up by 1.01 eV, which makes the least direct gap 4.57 eV, as in HSE06. That is also its band gap, to within 0.02 eV.", "The transition across r²SCAN+rVV10's least direct gap, at Γ, is forbidden or nearly so: its Kane energy 2|p|²/m is under 0.01 eV. The first transition at that point whose mean Kane energy is 1 eV or more lies 0.62 eV higher.", "Direct absorption that is under 1 per μm, but can still matter in a thick piece, begins at the least direct gap of 4.57 eV.", "Some polarisation reaches 1 per μm at 5.05 eV, and at 5.42 eV all of them do, a spread of 0.37 eV. The first polarisation lies at 3° from a and the last at 9° from c, 81° apart.", "Up to 12 eV, the mean ε₂, smoothed by 0.1 eV, has a peak of 4.4 at 9.4 eV."]}, "run_times": {"this_property": ["HSE06 single point with band energies (14 atoms, 16 k-points, bands at 4 k-points): 15 s on 16 vCPUs (AMD EPYC).", "r²SCAN+rVV10 single point with independent-particle optics (14 atoms, 54 k-points, 136 bands, k·p interpolation between the k-points): 1.9 min on 4 vCPUs (Intel Xeon).", "r²SCAN+rVV10 single point with independent-particle optics (14 atoms, 54 k-points, 1 k-point for the optics, 34 empty bands): 67 s on 4 vCPUs (Intel Xeon).", "Together these used 16 vCPU-minutes."]}}